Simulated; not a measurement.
{"formula": "Sb4S3", "space_group": "R-3m", "property": "band gap", "method": {"name": "HSE06, without phonons or spin–orbit coupling, but for the values that name the coupling", "program": "dft", "known_error": "In our tests HSE06 closed several narrow gaps, of up to 0.3 eV, and an optical one of 0.75 eV. A zero can also be false where the real crystal has a lower symmetry."}, "notes": ["The calculation keeps the crystal's symmetry, so it could miss a gap that needs orbitals or charges to order, or atoms to pair."], "caution": "The crystal's structure or ground state is in some doubt; see the notes after the results.", "values": {"band_gap_eV": 0.0, "band_gap_with_spin_orbit_eV": 0.0}, "structure": {"cell": {"a": 4.022, "c": 79.321}, "sites": [["Sb", "6c", 0, 0, 0.0342], ["Sb", "6c", 0, 0, 0.1834], ["Sb", "6c", 0, 0, 0.2554], ["Sb", "6c", 0, 0, 0.4627], ["S", "6c", 0, 0, 0.0954], ["S", "6c", 0, 0, 0.3161], ["S", "6c", 0, 0, 0.3898]], "relaxed_in": "r²SCAN+rVV10", "starting_structure": "a guess, made by putting other elements into another crystal's structure, and relaxing or resizing it with learned potentials"}, "ground_state": {"method": "r²SCAN+rVV10", "program": "dft", "energy_above_hull_meV_per_atom": 77, "band_gap_eV": 0.0, "band_gap_with_spin_orbit_eV": 0.0, "magnetic_order": "none"}, "notes_on_the_results": {"notes": ["The valence and conduction bands overlap, by at least 0.62 eV.", "When HSE06 is made self-consistent with spin–orbit coupling, any gap is still under 0.05 eV.", "The remaining notes are on the crystal's structure and ground state.", "Learned potentials relaxed some other structures of this formula and put them higher, and DFT didn't calculate them, so one may still be lower."]}, "run_times": {"this_property": ["HSE06 single point with band energies (14 atoms, 49 k-points, bands at 3 k-points): 2.0 min on 16 vCPUs (AMD EPYC).", "HSE06+SOC single point with band energies (14 atoms, 49 k-points, bands at 3 k-points): 7.9 min on 32 vCPUs (AMD EPYC).", "Together these used 4.8 vCPU-hours."]}}